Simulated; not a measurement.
{"subject": "A step of wet etching: the Ge–O bond of GeCl(OH)₂–OGeH₃, attacked in water by water, with 3 further water molecules", "context": "The cluster is a free molecule that stands for one site of GeO₂, with no lattice to hold it. The etchant is met in rinses and every aqueous bath. Clusters and etchants are crossed systematically, so this needn't be a workable etch, and one step's rate isn't a film's etch rate.", "cluster_smiles": "[OH][Ge:1]([OH])([Cl])[O:2][GeH3]", "etchant_smiles": "[OH2:3]", "numbered_atoms": "1 is the centre, 2 leaves it, and 3 or an atom like it attacks. Protons on N, O, S and halogens are free to move, so the names are of the starting forms.", "total_charge": 0, "method": {"search": "A learned potential (OrbMol-v2), with a correction for the solvent that we fitted to DFT, searched at random for the complexes, intermediates and saddles, with protons passing directly or by way of the other molecules. It kept only paths on which the named etchant breaks the named bond, though a water may bind the centre too, and which leave the cluster's other bonds whole. So an attack by another of the molecules, on another bond or on a capping group may be faster. Most of that search ran on a quicker network that we taught to copy the potential, which then refined the lowest. All structures are closed shells, so no path by way of radicals, or of the solid's own electrons and holes, was searched.", "structures_and_vibrations": "B3LYP-D4 in PySCF, in a C-PCM continuum of water with SMD's radii (but at least 2 Å for metals), then converged the lowest candidates, followed each saddle downhill to both its ends by relaxations in short steps, and gave the vibrations, by differences of its forces. Its basis is def2-SVP on H to F, and def2-TZVP on heavier atoms without the main groups' f functions, with diffuse functions on N, chalcogens and halogens. Every structure, vibration and energy here is from DFT or beyond. ", "energies": "Final energies are single points by PySCF, in the def2-TZVPD basis with density fitting, in SMD's continuum of water at 25 °C, with SMD18's radii for Br and I and at least 2 Å for each metal. Elements past Kr have def2's scalar-relativistic core potentials, and there is no other relativity, no spin–orbit coupling and no counterpoise correction. The second continuum is C-PCM, with 1.2 times the van der Waals radii (1.32 Å for H, and at least 2.4 Å for metals) and no surface tensions. The values in a vacuum are on the same structures. There most ions with two or more negative charges don't bind their last electrons, which only the basis holds in. CCSD(T) is a composite estimate of its basis limit in a vacuum, with ωB97M-V's solvation energy added: Hartree–Fock in quadruple zeta, MP2's correlation extrapolated from triple and quadruple zeta (both by PySCF), and Psi4's DLPNO-CCSD(T) less its local MP2 in triple zeta, with its normal cut-offs, but for a tight one on pairs and looser ones on triples. The bases are jun-cc-pV(n+d)Z for H, B to F and Al to Cl, cc-pwCVnZ for the d block, and aug-cc-pwCVnZ less its highest diffuse shell for the heavier p block, with core potentials from Cu on. The d block's outer cores and the heavier p block's d shells are correlated, and other cores are frozen. On 14 small reactions of ours, the local approximation was 0.014 eV (0.6% of their mean size) from canonical CCSD(T) on average, and at most 0.04 eV (3%), and bound every complex a little too weakly.", "charges_and_bond_orders": "Charges, Wiberg's bond orders (both in intrinsic atomic orbitals) and frontier levels are ωB97M-V's in SMD. Atoms are numbered by their lines in that point's own structure, and angles are in degrees.", "free_energies": "A free energy adds to each method's energy the zero-point and thermal terms of a rigid rotor and harmonic oscillator, with Grimme's free-rotor entropy for soft modes, at 1 mol/L. Each state is the lowest arrangement that was found for it, with no symmetry number or entropy of conformers, so values are for one bond. Changes of conformer and of hydrogen bonds, the moves of protons away from an intermediate's centre or within the reactants' and products' complexes, and a metal's uptake of water are all taken to be fast.", "barriers_and_rates": "The barrier is the largest rise in free energy along the path, from the separate reactants, their complex, or any intermediate that is reached before that rise's top. B3LYP-D4, with estimated thermal terms, judges which minima off the path are so reached. But where such a minimum seemed deep enough to raise the barrier, and its way in lay within about 30 kJ/mol of that top, ωB97M-V at 25 °C settles it for all methods. Every method's barrier is along the path that is lowest by ωB97M-V, which needn't be its own lowest. Rates are Eyring's, with no tunnelling or recrossing. The continuum is that of pure water at 25 °C at every temperature, which is a rough stand-in for a hot or concentrated bath, and its own entropy is counted in the energy. Bringing molecules together costs a gas's entropy here, so a barrier from the separate reactants probably grows too fast with temperature, by roughly 15 kJ/mol in 100 K, and these rates give no reliable activation energy."}, "known_errors": "These calculations missed their check against measurements, in every method. On 31 measured rates of molecules in water, ωB97M-V's barriers are 13 kJ/mol (17%) off on average, which is over a hundredfold in rate. It orders 49 of 53 clearly different pairs of molecules' rates rightly, but its differences are about as far off as the measured ones are large. Against 19 etch rates of Si, Ge and their compounds, each taken as one site's barrier, it's 27 kJ/mol (30%) off, and orders only 16 of 21 clear pairs rightly, so it doesn't predict selectivities. Its 22 activation energies are 30 kJ/mol (51%) too low on average. No molecule tested an oxidation, fluoride's attack on Si, or any bond of Si or Ge but Si–O, and nothing tested HfO₂, ZrO₂, a low-k film or any III–V compound but AlN. In our own tests, three new searches in place of the one, with an earlier and less thorough way of following them up, moved 102 barriers by 4 kJ/mol (6%) on average, 13 of them by over 10, and by at most 26. Converging and vibrating the structures again in a triple-zeta basis on every atom moved 21 smaller cases' barriers by 1.2 kJ/mol (1.4%) on average, and by at most 4. The forces leave out the grid's response. Adding it, on a finer grid, moved 34 structures' free energies by 0.3 kJ/mol on average (0.4% of a typical barrier), and by at most 3.", "separate_reactants": {"about": "The zero of every level is the cluster alone at 1 mol/L, and the etchant together with its waters at 13.8 mol/L, which is pure water's 55.3 shared among such clusters, each in the continuum.", "cluster": {"centre": "Ge2", "centre's_charge": 1.62, "centre's_neighbours": [{"atoms": "Ge2–O5", "group": "O(Ge), which leaves", "length_ang": 1.748, "bond_order": 0.82, "charge": -0.94, "hydrogen_bonds_accepted": 0}, {"atoms": "Ge2–O1", "group": "OH", "length_ang": 1.77, "bond_order": 0.79, "charge": -0.86, "hydrogen_bonds_accepted": 0, "angle_from_the_leaving_atom": 114}, {"atoms": "Ge2–O3", "group": "OH", "length_ang": 1.767, "bond_order": 0.79, "charge": -0.86, "hydrogen_bonds_accepted": 0, "angle_from_the_leaving_atom": 112}, {"atoms": "Ge2–Cl4", "group": "Cl", "length_ang": 2.179, "bond_order": 0.82, "charge": -0.36, "hydrogen_bonds_accepted": 0, "angle_from_the_leaving_atom": 109}], "highest_filled_eV": -10.974, "lowest_empty_eV": 0.401}, "etchant_with_its_waters": {"molecules": "4 H₂O", "highest_filled_eV": -11.552}}, "mechanism": "associative: the centre takes a new group, and the bond breaks afterwards", "lowest_path_found": [{"point": "the reactants' complex", "molecules": "Ge₂H₅O₃Cl + 4 H₂O", "free_energy_at_25_C_kJ_per_mol": {"ωB97M-V": 12.2, "PBE0-D3(BJ)": 8.9, "r²SCAN-D4": 7.1, "LC-ωPBE-D3(BJ)": 14.4, "ωB97M-V in C-PCM": 12.8}, "energy_without_thermal_terms_by_ωB97M-V_kJ_per_mol": -43.8, "centre": "Ge2", "centre's_charge": 1.6, "centre's_neighbours": [{"atoms": "Ge2–O5", "group": "O(Ge), which leaves", "length_ang": 1.769, "bond_order": 0.76, "charge": -0.92, "hydrogen_bonds_accepted": 1}, {"atoms": "Ge2–O1", "group": "OH", "length_ang": 1.764, "bond_order": 0.81, "charge": -0.88, "hydrogen_bonds_accepted": 0, "angle_from_the_leaving_atom": 109}, {"atoms": "Ge2–O3", "group": "OH", "length_ang": 1.769, "bond_order": 0.79, "charge": -0.89, "hydrogen_bonds_accepted": 0, "angle_from_the_leaving_atom": 112}, {"atoms": "Ge2–Cl4", "group": "Cl", "length_ang": 2.164, "bond_order": 0.86, "charge": -0.34, "hydrogen_bonds_accepted": 0, "angle_from_the_leaving_atom": 110}]}, {"point": "saddle 1", "what": "Between the two ends of its descents, Ge2–O10 forms.", "unstable_mode_per_cm": "70i", "that_mode_mostly_changes": ["Ge2–O10"], "free_energy_at_25_C_kJ_per_mol": {"ωB97M-V": 22.0, "PBE0-D3(BJ)": 26.6, "r²SCAN-D4": 20.0, "LC-ωPBE-D3(BJ)": 27.9, "ωB97M-V in C-PCM": 20.5}, "energy_without_thermal_terms_by_ωB97M-V_kJ_per_mol": -32.1, "centre": "Ge2", "centre's_charge": 1.59, "centre's_neighbours": [{"atoms": "Ge2–O5", "group": "O(Ge), which leaves", "length_ang": 1.771, "bond_order": 0.74, "charge": -0.91, "hydrogen_bonds_accepted": 1}, {"atoms": "Ge2–O1", "group": "OH", "length_ang": 1.787, "bond_order": 0.76, "charge": -0.86, "hydrogen_bonds_accepted": 0, "angle_from_the_leaving_atom": 117}, {"atoms": "Ge2–O3", "group": "OH", "length_ang": 1.765, "bond_order": 0.82, "charge": -0.87, "hydrogen_bonds_accepted": 0, "angle_from_the_leaving_atom": 115}, {"atoms": "Ge2–Cl4", "group": "Cl", "length_ang": 2.227, "bond_order": 0.75, "charge": -0.43, "hydrogen_bonds_accepted": 0, "angle_from_the_leaving_atom": 101}, {"atoms": "Ge2–O10", "group": "OH₂", "length_ang": 2.417, "bond_order": 0.18, "charge": -0.74, "hydrogen_bonds_accepted": 0, "angle_from_the_leaving_atom": 82}]}, {"point": "intermediate 1", "what": "an adduct", "molecules": "Ge₂H₇O₄Cl + 3 H₂O", "free_energy_at_25_C_kJ_per_mol": {"ωB97M-V": 10.6, "PBE0-D3(BJ)": 12.9, "r²SCAN-D4": 4.6, "LC-ωPBE-D3(BJ)": 13.7, "ωB97M-V in C-PCM": 10.0}, "energy_without_thermal_terms_by_ωB97M-V_kJ_per_mol": -42.6, "centre": "Ge2", "centre's_charge": 1.61, "centre's_neighbours": [{"atoms": "Ge2–O5", "group": "O(Ge), which leaves", "length_ang": 1.782, "bond_order": 0.73, "charge": -0.92, "hydrogen_bonds_accepted": 1}, {"atoms": "Ge2–O1", "group": "OH", "length_ang": 1.794, "bond_order": 0.75, "charge": -0.87, "hydrogen_bonds_accepted": 0, "angle_from_the_leaving_atom": 118}, {"atoms": "Ge2–O3", "group": "OH", "length_ang": 1.791, "bond_order": 0.76, "charge": -0.86, "hydrogen_bonds_accepted": 0, "angle_from_the_leaving_atom": 117}, {"atoms": "Ge2–Cl4", "group": "Cl", "length_ang": 2.366, "bond_order": 0.58, "charge": -0.52, "hydrogen_bonds_accepted": 0, "angle_from_the_leaving_atom": 95}, {"atoms": "Ge2–O9", "group": "OH₂", "length_ang": 1.985, "bond_order": 0.42, "charge": -0.7, "hydrogen_bonds_accepted": 0, "angle_from_the_leaving_atom": 91}]}, {"point": "saddle 2", "what": "Between the two ends of its descents, H21 moves from O9 to O10.", "unstable_mode_per_cm": "554i", "that_mode_mostly_changes": ["O9–H21", "O10–H21"], "free_energy_at_25_C_kJ_per_mol": {"ωB97M-V": 20.9, "PBE0-D3(BJ)": 16.6, "r²SCAN-D4": 5.9, "LC-ωPBE-D3(BJ)": 22.5, "ωB97M-V in C-PCM": 17.0}, "energy_without_thermal_terms_by_ωB97M-V_kJ_per_mol": -30.8, "note": "By ωB97M-V, with the thermal terms, it lies under a neighbouring minimum, and so is no barrier from that side.", "centre": "Ge2", "centre's_charge": 1.62, "centre's_neighbours": [{"atoms": "Ge2–O5", "group": "O(Ge), which leaves", "length_ang": 1.785, "bond_order": 0.73, "charge": -0.92, "hydrogen_bonds_accepted": 1}, {"atoms": "Ge2–O1", "group": "OH", "length_ang": 1.797, "bond_order": 0.75, "charge": -0.87, "hydrogen_bonds_accepted": 0, "angle_from_the_leaving_atom": 119}, {"atoms": "Ge2–O3", "group": "OH", "length_ang": 1.804, "bond_order": 0.72, "charge": -0.83, "hydrogen_bonds_accepted": 1, "angle_from_the_leaving_atom": 118}, {"atoms": "Ge2–Cl4", "group": "Cl", "length_ang": 2.427, "bond_order": 0.52, "charge": -0.55, "hydrogen_bonds_accepted": 0, "angle_from_the_leaving_atom": 93}, {"atoms": "Ge2–O9", "group": "OH", "length_ang": 1.914, "bond_order": 0.51, "charge": -0.76, "hydrogen_bonds_accepted": 1, "angle_from_the_leaving_atom": 94}], "other_changing_bonds": [{"atoms": "O9–H21", "length_ang": 1.225, "bond_order": 0.4}, {"atoms": "O10–H21", "length_ang": 1.193, "bond_order": 0.43}]}, {"point": "intermediate 2", "what": "an adduct", "molecules": "Ge₂H₆O₄Cl⁻ + H₃O⁺ + 2 H₂O", "free_energy_at_25_C_kJ_per_mol": {"ωB97M-V": 24.0, "PBE0-D3(BJ)": 20.4, "r²SCAN-D4": 11.5, "LC-ωPBE-D3(BJ)": 27.5, "ωB97M-V in C-PCM": 19.4}, "energy_without_thermal_terms_by_ωB97M-V_kJ_per_mol": -35.1, "centre": "Ge2", "centre's_charge": 1.66, "centre's_neighbours": [{"atoms": "Ge2–O5", "group": "O(Ge), which leaves", "length_ang": 1.818, "bond_order": 0.65, "charge": -0.9, "hydrogen_bonds_accepted": 1}, {"atoms": "Ge2–O1", "group": "OH", "length_ang": 1.802, "bond_order": 0.71, "charge": -0.83, "hydrogen_bonds_accepted": 1, "angle_from_the_leaving_atom": 96}, {"atoms": "Ge2–O3", "group": "OH", "length_ang": 1.802, "bond_order": 0.72, "charge": -0.83, "hydrogen_bonds_accepted": 1, "angle_from_the_leaving_atom": 95}, {"atoms": "Ge2–Cl4", "group": "Cl", "length_ang": 2.629, "bond_order": 0.37, "charge": -0.67, "hydrogen_bonds_accepted": 0, "angle_from_the_leaving_atom": 179}, {"atoms": "Ge2–O10", "group": "OH", "length_ang": 1.789, "bond_order": 0.76, "charge": -0.86, "hydrogen_bonds_accepted": 0, "angle_from_the_leaving_atom": 96}]}, {"point": "saddle 3", "what": "Between the two ends of its descents, H20 moves from O9 to O5.", "unstable_mode_per_cm": "574i", "that_mode_mostly_changes": ["O5–H20", "O9–H20"], "free_energy_at_25_C_kJ_per_mol": {"ωB97M-V": 11.9, "PBE0-D3(BJ)": 8.3, "r²SCAN-D4": -2.0, "LC-ωPBE-D3(BJ)": 14.2, "ωB97M-V in C-PCM": 5.7}, "energy_without_thermal_terms_by_ωB97M-V_kJ_per_mol": -35.2, "note": "By ωB97M-V, with the thermal terms, it lies under a neighbouring minimum, and so is no barrier from that side.", "centre": "Ge2", "centre's_charge": 1.63, "centre's_neighbours": [{"atoms": "Ge2–O5", "group": "O(Ge), which leaves", "length_ang": 1.87, "bond_order": 0.56, "charge": -0.84, "hydrogen_bonds_accepted": 1}, {"atoms": "Ge2–O1", "group": "OH", "length_ang": 1.806, "bond_order": 0.71, "charge": -0.83, "hydrogen_bonds_accepted": 1, "angle_from_the_leaving_atom": 92}, {"atoms": "Ge2–O3", "group": "OH", "length_ang": 1.805, "bond_order": 0.71, "charge": -0.83, "hydrogen_bonds_accepted": 1, "angle_from_the_leaving_atom": 91}, {"atoms": "Ge2–Cl4", "group": "Cl", "length_ang": 2.456, "bond_order": 0.51, "charge": -0.58, "hydrogen_bonds_accepted": 0, "angle_from_the_leaving_atom": 180}, {"atoms": "Ge2–O10", "group": "OH", "length_ang": 1.793, "bond_order": 0.74, "charge": -0.86, "hydrogen_bonds_accepted": 0, "angle_from_the_leaving_atom": 91}], "other_changing_bonds": [{"atoms": "O5–H20", "length_ang": 1.217, "bond_order": 0.41}, {"atoms": "O9–H20", "length_ang": 1.198, "bond_order": 0.43}], "other_imaginary_modes_counted_as_real_per_cm": ["4i"]}, {"point": "intermediate 3", "what": "an adduct", "molecules": "Ge₂H₇O₄Cl + 3 H₂O", "free_energy_at_25_C_kJ_per_mol": {"ωB97M-V": 10.7, "PBE0-D3(BJ)": 12.0, "r²SCAN-D4": 4.2, "LC-ωPBE-D3(BJ)": 15.5, "ωB97M-V in C-PCM": 4.5}, "energy_without_thermal_terms_by_ωB97M-V_kJ_per_mol": -43.3, "centre": "Ge2", "centre's_charge": 1.62, "centre's_neighbours": [{"atoms": "Ge2–O5", "group": "OH(Ge), which leaves", "length_ang": 1.924, "bond_order": 0.48, "charge": -0.79, "hydrogen_bonds_accepted": 0}, {"atoms": "Ge2–O1", "group": "OH", "length_ang": 1.802, "bond_order": 0.72, "charge": -0.83, "hydrogen_bonds_accepted": 1, "angle_from_the_leaving_atom": 89}, {"atoms": "Ge2–O3", "group": "OH", "length_ang": 1.802, "bond_order": 0.72, "charge": -0.83, "hydrogen_bonds_accepted": 1, "angle_from_the_leaving_atom": 89}, {"atoms": "Ge2–Cl4", "group": "Cl", "length_ang": 2.38, "bond_order": 0.58, "charge": -0.53, "hydrogen_bonds_accepted": 0, "angle_from_the_leaving_atom": 179}, {"atoms": "Ge2–O10", "group": "OH", "length_ang": 1.79, "bond_order": 0.74, "charge": -0.86, "hydrogen_bonds_accepted": 0, "angle_from_the_leaving_atom": 87}], "imaginary_modes_counted_as_real_per_cm": ["2i"]}, {"point": "saddle 4", "what": "Between the two ends of its descents, Ge2–O5 breaks.", "unstable_mode_per_cm": "81i", "that_mode_mostly_changes": ["Ge2–O5"], "free_energy_at_25_C_kJ_per_mol": {"ωB97M-V": 28.2, "PBE0-D3(BJ)": 30.5, "r²SCAN-D4": 26.0, "LC-ωPBE-D3(BJ)": 32.3, "ωB97M-V in C-PCM": 22.1}, "energy_without_thermal_terms_by_ωB97M-V_kJ_per_mol": -23.9, "centre": "Ge2", "centre's_charge": 1.6, "centre's_neighbours": [{"atoms": "Ge2–O5", "group": "OH(Ge), which leaves", "length_ang": 2.607, "bond_order": 0.12, "charge": -0.84, "hydrogen_bonds_accepted": 0}, {"atoms": "Ge2–O1", "group": "OH", "length_ang": 1.778, "bond_order": 0.78, "charge": -0.86, "hydrogen_bonds_accepted": 0, "angle_from_the_leaving_atom": 73}, {"atoms": "Ge2–O3", "group": "OH", "length_ang": 1.761, "bond_order": 0.82, "charge": -0.87, "hydrogen_bonds_accepted": 0, "angle_from_the_leaving_atom": 84}, {"atoms": "Ge2–Cl4", "group": "Cl", "length_ang": 2.195, "bond_order": 0.81, "charge": -0.38, "hydrogen_bonds_accepted": 0, "angle_from_the_leaving_atom": 172}, {"atoms": "Ge2–O10", "group": "OH", "length_ang": 1.789, "bond_order": 0.72, "charge": -0.82, "hydrogen_bonds_accepted": 1, "angle_from_the_leaving_atom": 79}]}, {"point": "the products' complex", "molecules": "GeH₃O₃Cl + GeH₄O + 3 H₂O", "free_energy_at_25_C_kJ_per_mol": {"ωB97M-V": 16.1, "PBE0-D3(BJ)": 10.2, "r²SCAN-D4": 9.6, "LC-ωPBE-D3(BJ)": 15.6, "ωB97M-V in C-PCM": 20.9}, "energy_without_thermal_terms_by_ωB97M-V_kJ_per_mol": -33.9, "centre": "Ge2", "centre's_charge": 1.61, "centre's_neighbours": [{"atoms": "Ge2–O5", "group": "OH(Ge), which leaves", "length_ang": 3.662, "bond_order": 0, "charge": -0.81, "hydrogen_bonds_accepted": 2}, {"atoms": "Ge2–O1", "group": "OH", "length_ang": 1.76, "bond_order": 0.82, "charge": -0.87, "hydrogen_bonds_accepted": 0}, {"atoms": "Ge2–O3", "group": "OH", "length_ang": 1.755, "bond_order": 0.84, "charge": -0.88, "hydrogen_bonds_accepted": 0}, {"atoms": "Ge2–Cl4", "group": "Cl", "length_ang": 2.187, "bond_order": 0.8, "charge": -0.37, "hydrogen_bonds_accepted": 0}, {"atoms": "Ge2–O8", "group": "OH", "length_ang": 1.774, "bond_order": 0.76, "charge": -0.86, "hydrogen_bonds_accepted": 1}]}], "barrier": {"at_25_C_kJ_per_mol": {"ωB97M-V": 28.2, "PBE0-D3(BJ)": 30.5, "r²SCAN-D4": 26.0, "LC-ωPBE-D3(BJ)": 32.3, "ωB97M-V in C-PCM": 22.1}, "range_over_the_methods_kJ_per_mol": 10.2, "that_range_as_percent_of_ωB97M-V's_barrier": 36, "by_ωB97M-V_it_runs": "from the separate reactants to saddle 4", "its_parts_by_ωB97M-V_kJ_per_mol": {"energy_in_a_vacuum": -40.4, "the_continuum": 16.5, "zero_point_energy": 6.2, "thermal_enthalpy": -0.9, "minus_T_times_entropy": 46.8}, "the_same_rise_by_the_structures'_B3LYP-D4_kJ_per_mol": 29.8}, "rates": [{"celsius": 25, "barrier_by_ωB97M-V_kJ_per_mol": 28.2, "log10_of_the_rate_per_second_in_pure_water": {"ωB97M-V": 7.8, "PBE0-D3(BJ)": 7.4, "r²SCAN-D4": 8.2, "LC-ωPBE-D3(BJ)": 7.1, "ωB97M-V in C-PCM": 8.9}}, {"celsius": 80, "barrier_by_ωB97M-V_kJ_per_mol": 37.4, "log10_of_the_rate_per_second_in_pure_water": {"ωB97M-V": 7.3, "PBE0-D3(BJ)": 7.0, "r²SCAN-D4": 7.7, "LC-ωPBE-D3(BJ)": 6.7, "ωB97M-V in C-PCM": 8.2}}, {"celsius": 160, "barrier_by_ωB97M-V_kJ_per_mol": 50.9, "log10_of_the_rate_per_second_in_pure_water": {"ωB97M-V": 6.8, "PBE0-D3(BJ)": 6.5, "r²SCAN-D4": 7.1, "LC-ωPBE-D3(BJ)": 6.3, "ωB97M-V in C-PCM": 7.6}}], "net_reaction": {"about": "That bond's reaction with the neutral reagent, between separate molecules in the continuum with no explicit water, each at 1 mol/L but for water, which is pure. Against eight measured equilibria, ωB97M-V's net reactions are 28 kJ/mol (109%) too favourable for the four in which HF replaces a borate's OH, and 6 (47%) off on average for the rest.", "smiles": "O + [OH][Ge]([OH])([Cl])[O][GeH3] >> [OH][GeH3] + [OH][Ge]([OH])([OH])[Cl]", "free_energy_at_25_C_kJ_per_mol": {"ωB97M-V": -1.9, "PBE0-D3(BJ)": -2.5, "r²SCAN-D4": -3.3, "LC-ωPBE-D3(BJ)": -0.6, "CCSD(T)": -0.1, "ωB97M-V in C-PCM": 0.4}, "energy_without_thermal_terms_by_ωB97M-V_kJ_per_mol": 14.9}, "other_saddles_or_held_points": {"about": "These are the structures' own B3LYP-D4 energies, with no thermal terms, above the reactants' complex. None is on the paths above.", "list": [{"between": ["intermediate 3", "a side reaction's product"], "is_a_saddle": true, "energy_kJ_per_mol": 17.3, "changing_bonds_ang": ["Ge–Cl 2.46", "O–H 1.22", "O–H 1.20"]}]}, "starts_in_the_search": 11346, "series": ["Ge–OGeH₃, with OH or Cl on the centre, in which what changes is the number of Cl groups on the centre", "GeCl(OH)₂–OGeH₃ with each etchant"], "structures_ang": {"the separate cluster": ["O -0.994 -0.337 2.290", "Ge -0.953 -0.440 0.524", "O -1.861 -1.930 0.244", "Cl -1.999 1.265 -0.340", "O 0.660 -0.528 -0.144", "Ge 1.703 0.729 -0.987", "H -0.511 0.433 2.636", "H -1.885 -2.186 -0.693", "H 1.731 1.970 -0.084", "H 1.052 1.004 -2.349", "H 3.057 0.020 -1.094"], "the reactants' complex": ["O 0.946 1.947 -1.837", "Ge -0.366 0.778 -1.985", "O 0.154 -0.876 -2.336", "Cl -1.515 1.398 -3.710", "O -1.379 0.852 -0.537", "Ge -2.818 -0.201 -0.066", "O 0.125 1.217 1.742", "O 1.708 -1.638 -0.257", "O 0.184 -1.529 1.986", "O 2.447 1.035 0.203", "H 1.573 1.669 -1.107", "H 0.724 -1.229 -1.598", "H -3.094 0.237 1.375", "H -2.369 -1.663 -0.187", "H -3.949 0.155 -1.040", "H -0.239 1.859 2.369", "H -0.468 1.230 0.953", "H 2.264 -2.430 -0.303", "H 1.174 -1.718 0.578", "H 0.143 -0.545 2.051", "H 0.632 -1.818 2.796", "H 2.366 0.072 0.024", "H 1.759 1.197 0.885"], "saddle 1": ["O -0.293 0.190 -3.067", "Ge -0.244 -0.850 -1.614", "O 1.233 -1.678 -1.116", "Cl -1.225 -2.603 -2.575", "O -1.391 -0.488 -0.314", "Ge -2.826 0.655 -0.364", "O -0.648 -1.149 2.223", "O 3.044 -0.668 0.654", "O 1.127 0.861 1.912", "O 0.804 1.161 -0.778", "H 0.022 1.082 -2.846", "H 1.843 -1.181 -0.510", "H -3.447 0.471 1.024", "H -3.737 0.180 -1.505", "H -2.276 2.068 -0.599", "H -1.419 -1.023 2.796", "H -0.979 -0.987 1.306", "H 2.507 -0.057 1.208", "H 3.724 -0.108 0.250", "H 0.458 0.184 2.191", "H 1.133 1.552 2.591", "H 0.867 1.142 0.210", "H 1.722 1.246 -1.079"], "intermediate 1": ["O 1.058 0.712 2.406", "Ge -0.127 -0.228 1.441", "O -1.875 -0.312 1.822", "Cl 0.332 -2.213 2.644", "O 0.396 -0.891 -0.128", "Ge 1.944 -1.790 -0.508", "O -1.631 -1.051 -1.954", "O 1.489 2.324 -0.869", "O -0.564 1.511 0.590", "O -2.534 1.367 -1.124", "H 1.533 0.127 3.018", "H -2.075 -1.125 2.313", "H 1.631 -3.291 -0.440", "H 2.997 -1.355 0.519", "H 2.274 -1.326 -1.933", "H -2.317 0.476 -1.504", "H -1.246 -1.035 -2.843", "H 2.047 2.982 -0.425", "H 2.072 1.559 -1.006", "H 0.212 1.855 0.053", "H -1.356 1.476 -0.041", "H -0.859 -1.035 -1.336", "H -3.397 1.262 -0.694"], "saddle 2": ["O 1.015 -1.557 2.422", "Ge 0.219 -1.017 0.904", "O -1.562 -1.089 0.624", "Cl 0.377 -3.282 0.045", "O 1.234 -0.355 -0.405", "Ge 2.711 -1.092 -1.200", "O 0.366 1.881 -1.697", "O -3.342 0.944 0.135", "O -0.079 0.688 1.722", "O -1.147 2.402 0.394", "H 1.289 -2.485 2.343", "H -1.797 -1.932 0.204", "H 2.237 -1.931 -2.394", "H 3.498 0.150 -1.642", "H 3.456 -1.918 -0.144", "H -0.108 1.606 -2.497", "H 0.686 1.040 -1.281", "H -3.692 0.855 -0.765", "H -2.776 0.146 0.276", "H 0.723 1.046 2.136", "H -0.607 1.581 1.070", "H -0.649 2.323 -0.476", "H -2.049 1.996 0.228"], "intermediate 2": ["O -1.932 -0.167 0.198", "Ge -0.686 -0.709 -0.984", "O 0.571 -1.866 -0.414", "Cl -2.189 -2.859 -1.168", "O 0.361 0.769 -0.834", "Ge 0.735 2.015 -2.120", "O 2.161 -1.227 1.711", "O -1.181 1.097 2.500", "O 1.191 1.145 1.508", "O -1.002 -0.536 -2.737", "H -2.607 -0.862 0.293", "H 0.196 -2.763 -0.399", "H -0.598 2.603 -2.604", "H 1.511 1.310 -3.241", "H 1.592 3.039 -1.364", "H 0.304 1.161 2.020", "H 1.599 -1.569 0.970", "H -1.549 0.606 1.722", "H -1.293 0.502 3.259", "H 0.887 1.047 0.511", "H 1.626 0.241 1.711", "H 1.884 -1.721 2.498", "H -1.581 -1.256 -3.036"], "saddle 3": ["O -1.963 -0.151 0.235", "Ge -0.779 -0.838 -0.943", "O 0.485 -1.983 -0.355", "Cl -2.284 -2.757 -1.228", "O 0.374 0.619 -0.726", "Ge 0.621 2.026 -1.893", "O 2.128 -1.506 1.781", "O -1.167 0.927 2.624", "O 1.228 0.965 1.506", "O -0.942 -0.483 -2.694", "H -2.720 -0.750 0.336", "H 0.131 -2.888 -0.342", "H -0.767 2.573 -2.243", "H 1.382 1.476 -3.102", "H 1.455 3.004 -1.055", "H 1.655 0.086 1.729", "H 3.052 -1.635 1.518", "H -1.547 0.567 1.785", "H -1.586 1.793 2.746", "H 0.818 0.808 0.391", "H 0.389 1.018 2.054", "H 1.591 -1.763 0.991", "H -1.555 -1.107 -3.114"], "intermediate 3": ["O -1.972 -0.152 0.279", "Ge -0.857 -0.901 -0.922", "O 0.462 -1.979 -0.336", "Cl -2.320 -2.758 -1.198", "O 0.324 0.606 -0.738", "Ge 0.787 1.893 -2.007", "O 2.053 -1.534 1.872", "O -1.269 1.105 2.630", "O 1.253 1.061 1.579", "O -0.976 -0.473 -2.657", "H -2.739 -0.728 0.435", "H 0.157 -2.901 -0.312", "H -0.528 2.529 -2.458", "H 1.537 1.142 -3.107", "H 1.676 2.830 -1.184", "H 1.623 0.176 1.818", "H 2.975 -1.702 1.624", "H -1.584 0.692 1.792", "H -1.683 1.981 2.652", "H 0.712 0.793 0.208", "H 0.413 1.143 2.095", "H 1.527 -1.747 1.065", "H -1.571 -1.076 -3.129"], "saddle 4": ["O 2.203 -1.377 2.074", "Ge 0.802 -0.282 2.066", "O 0.997 1.379 1.514", "Cl 0.571 0.027 4.227", "O 1.317 -0.889 -0.417", "Ge 0.221 -2.039 -1.324", "O -2.550 0.695 0.260", "O 1.170 1.706 -1.180", "O -1.404 1.891 -1.909", "O -0.762 -0.982 1.552", "H 2.402 -1.561 1.136", "H 1.075 1.507 0.533", "H 0.907 -2.330 -2.671", "H -1.145 -1.368 -1.522", "H 0.162 -3.277 -0.424", "H -1.837 1.445 -1.136", "H -1.919 0.106 0.735", "H 1.732 2.388 -1.577", "H 1.408 -0.025 -0.881", "H 0.248 1.839 -1.533", "H -1.615 1.332 -2.672", "H -2.816 1.357 0.916", "H -1.168 -1.543 2.234"], "the products' complex": ["O -1.549 -1.476 -0.421", "Ge -0.799 0.041 -0.902", "O -1.528 0.476 -2.438", "Cl -1.245 1.572 0.595", "O -0.455 -2.274 1.913", "Ge -1.178 -1.443 3.399", "O 2.015 2.264 -2.137", "O 0.965 -0.045 -1.064", "O 1.953 -1.265 1.088", "O -0.388 2.724 -3.366", "H -1.172 -1.817 0.435", "H -1.135 1.312 -2.824", "H -0.307 -0.195 3.565", "H -2.632 -1.112 3.040", "H -1.053 -2.439 4.558", "H 1.727 1.438 -1.679", "H -0.467 -3.242 1.991", "H 1.394 -0.459 -0.257", "H -0.248 2.721 -4.325", "H 2.262 -0.654 1.774", "H 2.202 2.895 -1.425", "H 1.120 -1.659 1.450", "H 0.517 2.638 -2.971"]}, "run_times": ["search by a learned potential (OrbMol-v2) plus a model of solvation, 3 runs (11 to 23 atoms): 62 to 1,068 s each on 16 vCPUs (AMD EPYC).", "convergence of saddles, with the descents to their ends, by B3LYP-D4 in C-PCM water, in PySCF, 4 runs (23 atoms): 542 to 1,009 s each on 8 vCPUs (AMD EPYC, Intel Xeon).", "relaxation of the lowest candidates by B3LYP-D4 in C-PCM water, in PySCF, 6 runs (23 atoms): 89 to 484 s each on 8 vCPUs (AMD EPYC, Intel Xeon).", "vibrations by B3LYP-D4 in C-PCM water, in PySCF, 10 runs (11 to 23 atoms): 120 to 863 s each on 16 vCPUs (AMD EPYC, Intel Xeon).", "relaxation of the lowest candidates by B3LYP-D4 in C-PCM water, in PySCF, 5 runs (3 to 12 atoms): 17 to 314 s each on 4 vCPUs (AMD EPYC).", "vibrations by B3LYP-D4 in C-PCM water, in PySCF, 4 runs (3 to 12 atoms): 7 to 235 s each on 4 vCPUs (AMD EPYC, Intel Xeon).", "search by a learned potential (OrbMol-v2) plus a model of solvation, 3 runs (3 to 8 atoms): 10 to 186 s each on 4 vCPUs (AMD EPYC).", "def2-TZVPD single points in PySCF, in four functionals in SMD water, and in ωB97M-V also in C-PCM and a vacuum, 14 runs (3 to 23 atoms): 18 to 916 s each on 4 vCPUs (AMD EPYC, Intel Xeon)."]}